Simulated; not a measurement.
{"formula": "AgMo3O6(PO4)2", "space_group": "P2_1/m", "property": "magnetic ordering temperature, exchange couplings and magnons", "method": {"name": "r²SCAN+U (U = 2.7 eV on Mo) fit to collinear orders' energies, with a classical Monte Carlo", "program": "The DFT code and UppASD 6.0.2", "known_error": "On oxides and fluorides with a U it was mostly too low, and came within a quarter of the measured ordering temperature for 7 of 9 in our first test but only 1 of 11 in a second, where it gave 0.1 to 2 times the measured one, and it was far too high for a ferromagnetic iodide."}, "notes": ["These values belong to the calculated collinear order, which may well not be the real one, and another order would have others.", "The couplings are from the energies of collinear orders, with the relaxed crystal held. 14 runs were made, in cells of up to 80 atoms. The k-meshes have 12 to 24 points.", "The model leaves out anisotropy, which can hold a collinear order against a small gain.", "The Curie–Weiss temperature is much rougher than an ordering temperature, and can have the wrong sign where couplings compete.", "A coupling's neighbours are the number of such pairs that an atom of its first site has, on average.", "With the same couplings, quantum spins S would have mean-field and Curie–Weiss temperatures (S + 1)/S times as large as these classical ones.", "With a U the couplings and magnons may still be too strong. Classical spins order too low, which can hide that in the temperature.", "An element's sites are numbered as they come in the structure.", "The remaining notes are on the crystal's structure and ground state.", "The gap in r²SCAN+U may be too narrow, but a U on Mo or W can also open a gap in a crystal that is really a metal.", "r²SCAN+U can choose the wrong magnetic order, or give one to a crystal that really has none.", "A U can give moments to a compound with one d electron that really has none, as it does the metal SrVO₃, and VO₂, whose ions really pair."], "caution": "Some of these results are doubtful; see the notes after them.", "structure": {"cell": {"a": 8.147, "b": 6.404, "c": 10.541, "beta": 110.93}, "sites": [["Ag", "2e", -0.016, 0.25, 0.2333], ["Mo", "2e", 0.3292, 0.25, 0.8765], ["Mo", "2e", 0.7485, 0.25, 0.5059], ["Mo", "2e", 0.7647, 0.25, 0.8289], ["P", "2e", 0.3435, 0.25, 0.5607], ["P", "2e", 0.3775, 0.25, 0.1999], ["O", "2e", 0.2747, 0.25, 0.6782], ["O", "2e", 0.4452, 0.25, 0.0814], ["O", "2e", 0.5332, 0.25, 0.3329], ["O", "2e", 0.5443, 0.25, 0.6139], ["O", "2e", 0.5696, 0.25, 0.8836], ["O", "2e", 0.8736, 0.25, 0.7022], ["O", "2e", 0.9026, 0.25, 0.4345], ["O", "2e", 0.9369, 0.25, 0.9756], ["O", "4f", 0.2079, 0.0307, 0.8709], ["O", "4f", 0.2581, 0.06, 0.1906], ["O", "4f", 0.2693, 0.0594, 0.4706]], "relaxed_in": "r²SCAN+U (U = 2.7 eV on Mo)", "starting_structure": "a measured one from the Crystallography Open Database"}, "values": {"curie_temperature_K": null, "mean_field_temperature_K": null, "curie_weiss_temperature_K": -1.9, "model_keeps_the_order": false, "magnon_bandwidth_meV": null, "mean_spins_with_what_they_induce_μB": {"Mo2": 1.0}, "chief_couplings": [{"pair": "Mo2–Mo2", "distance_Å": 5.13, "neighbours": 2, "J_meV": 0.06}, {"pair": "Mo2–Mo2", "distance_Å": 5.24, "neighbours": 2, "J_meV": 0.01}, {"pair": "Mo2–Mo2", "distance_Å": 6.4, "neighbours": 2, "J_meV": -0.32}, {"pair": "Mo2–Mo2", "distance_Å": 8.15, "neighbours": 2, "J_meV": 0.0}]}, "ground_state": {"method": "r²SCAN+U", "program": "dft", "energy_above_hull_meV_per_atom": 4, "magnetic_order": "ferromagnetic", "kind_of_order_is_decided_in_this_method": false}, "notes_on_the_results": {"notes": ["They are fitted to E = −Σ J e·e over pairs of unit vectors, so a positive J favours parallel spins. There are 5 couplings, out to 10.3 Å, which take in those of longer bonds. Of the couplings, 1 is too small to tell from none, and taken as none. The fit misses the energies by 0.00 meV per spin, where those energies span 0.69 meV per spin. One of the orders lies 0.57 meV per spin below the calculated order.", "All of one atom's couplings add up to: Mo2 −0.50 meV.", "Cooled in UppASD, the model ends in a spiral or canted state, 0.57 meV per spin below this order. In that state the Mo2–Mo2 pairs at 5.13 Å that are parallel in this order have a mean cosine of +0.06, and the Mo2–Mo2 pairs at 6.40 Å that are parallel in this order have a mean cosine of −0.99.", "In a classical Monte Carlo (UppASD) the cooled state orders at 0.22 K, against 2.5 K in mean field. Since that state isn't the collinear order that was calculated, neither of its temperatures is given as a value. Its couplings of over a twentieth of the strongest join the spins only into chains. The Monte Carlo's figure then rests on what little holds the order together, and on the shape of the sample that was simulated, so it isn't given as a value. Whether and where the real crystal orders would also depend on quantum fluctuations and on the anisotropy, which is left out.", "The remaining notes are on the crystal's structure and ground state.", "The magnetic order is undecided, since the lowest states are too close to rank with confidence.", "The gap depends on the order: in r²SCAN+U and on the same k-points, another state, with opposed spins and no net moment, has a gap that is 0.16 eV wider."]}, "run_times": {"this_property": ["r²SCAN+U single point, 14 runs (spin-polarised): from 18 s (40 atoms, 24 k-points) to 58 s (80 atoms, 12 k-points) on 16 vCPUs (AMD EPYC), summing to 8.2 min.", "UppASD, classical Heisenberg Monte Carlo temperature scan with the model's ground state (2 spins and 8 couplings per cell, supercells of some thousands of spins): 38 s on 16 vCPUs (Intel Xeon).", "Together these used 2.4 vCPU-hours."]}}